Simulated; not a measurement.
{"formula": "TaNiPd2", "space_group": "Pmmn", "property": "orbital make-up of the electronic states", "method": {"name": "r²SCAN, with Löwdin's projections of the states", "program": "our DFT code", "known_error": "In our tests on 61 crystals, our DFT code and VASP agreed within 0.05 eV on a centre and 1 point on a share nine times in ten, but another choice of orbitals often changes a share by 10 to 60% of itself, and typically moves a centre by 0.1 eV, or by 0.3 for an early metal's d and 0.7 for a metal's p."}, "notes": ["Our DFT code projects the states on free atoms' orbitals, made orthogonal by Löwdin's method, and our own script averages over energy, so counts and shares are approximate.", "A shell's centre is the mean energy of the middle 80% of its filled states, over all its element's atoms, and its marks are the means around their 10% and 90% points. Its count includes its share of the bonds, so a formally empty shell has one too.", "Energies are from the Fermi level, and states are counted down to −12 eV, or −17 for Ta 5d. A shell may have gaps between its marks, so its centre is a mean and needn't be a level. Weight in a distant band can pull a mark far out, and the centre too.", "Densities of states are of both spins, and are converged to about 5%, except beside narrow peaks and in dips. Those at the Fermi level are averaged over about 0.1 eV, so beside a steep edge they take in its tail.", "The rest of the states lies in shells that aren't named, such as most elements' outer s, or in no orbital, as between the atoms. Most metals' empty p shells aren't projected on, so their neighbours' counts and shares take in part of that weight.", "These states are calculated without spin–orbit coupling, which would split Ta 5d."], "values": {"filled_shells": {"Ta 5d": {"electrons_per_atom": 3.9, "centre_eV": -3.16, "lower_mark_eV": -5.6, "upper_mark_eV": -0.7}, "Ni 3d": {"electrons_per_atom": 8.9, "centre_eV": -1.78, "lower_mark_eV": -3.7, "upper_mark_eV": -0.8}, "Pd 4d": {"electrons_per_atom": 9.2, "centre_eV": -3.87, "lower_mark_eV": -5.6, "upper_mark_eV": -1.7}}, "states_at_the_fermi_level_per_eV_per_atom": 0.52, "mean_states_per_eV_per_atom_in_ranges_from_the_fermi_level": {"−1.5 to 0 eV": 1.09, "−0.3 to 0 eV": 0.64, "0 to 0.3 eV": 0.46, "0 to 1.5 eV": 0.5}, "shares_at_the_fermi_level_percent": {"Ta 5d": 33, "Ni 3d": 26, "Pd 4d": 18, "the rest": 23}, "states_at_the_fermi_level_per_eV_per_atom_of_its_element": {"Ta 5d": 0.69, "Ni 3d": 0.53, "Pd 4d": 0.19}}, "structure": {"origin_choice": 2, "cell": {"a": 4.427, "b": 5.354, "c": 4.8}, "sites": [["Ta", "2a", 0.25, 0.25, 0.1441], ["Ni", "2b", 0.25, 0.75, 0.1576], ["Pd", "4e", 0.25, 0.5, 0.666]], "relaxed_in": "r²SCAN", "starting_structure": "a calculated one from the Alexandria database"}, "ground_state": {"method": "r²SCAN", "program": "our DFT code", "energy_above_hull_meV_per_atom": 44, "magnetic_order": "none"}, "notes_on_the_results": {"notes": ["Within 1.5 eV of the Fermi level the density of states, per eV and atom and averaged over about 0.1 eV, is highest (1.82) at −0.90 eV. Within 1.5 eV of the Fermi level it is lowest (0.35) at −0.50 eV."]}, "run_times": {"this_property": ["Our DFT code, r²SCAN single point with density of states (8 atoms, 448 k-points, 2,520-point k-mesh for the density of states): 49 s on 16 vCPUs (Intel Xeon)."]}}